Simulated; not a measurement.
{"conductor": "Al (fcc)", "boundary": "Σ3 (33-1)/(1 1 13)[1-10] asymmetric tilt boundary", "disorientation_deg": 60.0, "series": ["The resistance of grain boundaries in Al (fcc): the misorientation of the (111) twin, on other planes through [1-10]", "The resistance of the Σ3 (33-1)/(1 1 13)[1-10] asymmetric tilt boundary in cubic conductors"], "method": "Landauer transmission at zero bias between two semi-infinite perfect crystals, from plane-wave PAW DFT in our DFT code, in r²SCAN, PBEsol and LAK (the meta-GGA of Lebeda, Aschebrock and Kümmel), all on one structure. The junction's potential comes from a slab of 190 atoms, with about 15 Å or more of each crystal, k-points that span 38 Å or more, a Gaussian smearing of 0.1 eV and no search for lower electronic states. Each crystal's potential comes from a bulk run of its own. The plane waves fade out smoothly around 300 eV in r²SCAN, 300 eV in PBEsol and 570 eV in LAK. The conductance per area, G, is averaged over the electrons' energies at 300 K, with the atoms at rest, and is summed over 506 inequivalent k-points in r²SCAN, which the program refined. With G₁ and G₂ the perfect crystals' ballistic conductances, the specific resistance is 1/G − (1/G₁ + 1/G₂)/2, a formula that takes the arriving electrons' directions to be randomised. 1 fΩ m² is 10⁻¹⁵ Ω m². In r²SCAN, PBEsol and LAK we left out the program's second self-consistent run, at 300 K and on refined k-points.", "structure_found_by": "The clean boundary is flat, ordered and at 0 K. 1,115 trials on interatomic potentials, ranked by the learned potential PET-MAD, proposed its forms. r²SCAN relaxed the best in a periodic bicrystal, whose boundaries are about 16 Å apart, and this is the lowest that ended soundly, or the simplest that ties with it. It was then set between two perfect crystals at r²SCAN's lattice, which were held at the offset of that bicrystal's grains, and r²SCAN relaxed the 29 Å between them again, in a slab with about 7 Å or more of each.", "tests": "On 15 ordered grain boundaries in 11 conductors, 25 Å of each crystal in the slab changed the resistance by at most 0.5%. Relaxing a region about 10 Å thicker around each of those boundaries changed its resistance by at most 2%. As a second code, SIESTA with TBtrans repeated 200 of our smaller ordered boundaries in PBEsol, on the same structures and by the same formula. Of those, 95 had a guest, and 183 were drawn at random. It gave no result on 2 more. Our DFT code's whole resistance differed from SIESTA's by a median 1.3%, and by at most 20%.", "lab_check": "This method missed its lab check. As a share of what measured polycrystals show for each boundary crossed, which is itself uncertain by up to twofold, the median resistance of clean coincidence boundaries was about 90% in Al, 20% in Cu and 20% in Ni. Against less certain measurements it was about 50% in Au and 80% in Mo. Aluminium's coherent twin resisted 9 times as much as in its one measurement, in each of two programs. Earlier studies by this method missed too, as real boundaries in bulk metals resisted more than the calculated ones.", "doubts": ["Some of these results are doubtful; see the notes after them."], "results": {"r²SCAN": {"specific_resistance_fOhm_m2": 0.237, "conductance_per_fOhm_m2": 1.061, "perfect_crystal's_ballistic_conductance_per_fOhm_m2": {"lower grain": 1.38, "upper grain": 1.46}, "percent_of_channels_reflected": {"lower grain": 22.9, "upper grain": 27.3}, "percent_that_must_reflect_for_want_of_a_channel_at_the_same_wavevector_of_this_cell": {"lower grain": 6.0, "upper grain": 11.0}, "program's_estimate_of_the_k_sum's_error_in_the_conductance_percent": 0.6}, "PBEsol": {"specific_resistance_fOhm_m2": 0.217, "conductance_per_fOhm_m2": 1.13, "perfect_crystal's_ballistic_conductance_per_fOhm_m2": {"lower grain": 1.46, "upper grain": 1.54}, "percent_of_channels_reflected": {"lower grain": 22.5, "upper grain": 26.6}, "percent_that_must_reflect_for_want_of_a_channel_at_the_same_wavevector_of_this_cell": {"lower grain": 5.0, "upper grain": 10.0}, "program's_estimate_of_the_k_sum's_error_in_the_conductance_percent": 0.4}, "LAK": {"specific_resistance_fOhm_m2": 0.243, "conductance_per_fOhm_m2": 1.04, "perfect_crystal's_ballistic_conductance_per_fOhm_m2": {"lower grain": 1.35, "upper grain": 1.44}, "percent_of_channels_reflected": {"lower grain": 23.0, "upper grain": 27.6}, "percent_that_must_reflect_for_want_of_a_channel_at_the_same_wavevector_of_this_cell": {"lower grain": 6.0, "upper grain": 11.0}, "program's_estimate_of_the_k_sum's_error_in_the_conductance_percent": 0.5}}, "range_across_methods_as_percent_of_their_mean": 11.2, "resistivity_that_one_such_boundary_across_a_line_every_10_nm_would_add_uOhm_cm": {"r²SCAN": 2.37, "PBEsol": 2.17, "LAK": 2.43}, "copper_calculated_likewise": {"boundary": "Σ3 (33-1)/(1 1 13)[1-10] asymmetric tilt boundary", "specific_resistance_fOhm_m2": {"r²SCAN": 0.114, "PBEsol": 0.114, "LAK": 0.118}, "this_boundary's_over_that": {"r²SCAN": 2.1, "PBEsol": 1.9, "LAK": 2.1}}, "the_boundary": {"about": "In r²SCAN, for the clean boundary in the periodic bicrystal. A bond joins atoms within 3.41 Å. An atom is disturbed if its neighbours lie, as a root mean square, over a tenth of the shortest bond from their places in either grain.", "lattice_constants_A": [3.995, 3.995, 3.995], "energy_J_m2": 0.44, "excess_volume_A3_per_A2": 0.27, "repeat's_area_A2": 52.2, "the_boundary's_plane_is": "no mirror or glide plane", "disturbed_atoms_per_nm2": 30.7, "net_bonds_missing_per_nm2": 5.8, "shortest_distances_A": {"bicrystal": {"Al–Al": 2.7}, "bulk": {"Al–Al": 2.82}}}, "its_electrons": {"method": "r²SCAN", "percent_reflected_at_0.15_eV_below_the_Fermi_level_at_it_and_0.15_eV_above": [23, 25, 26]}, "structure": {"repeat_in_the_plane_A": [[2.8246, 0.0, 0.0], [1.4123, 18.4685, 0.0]], "lower_crystal": {"fills_the_heights_below_A": 1.449, "vectors_A": [[-2.8246, 0.0, 0.0], [-1.4123, -6.1562, 0.0], [-1.4123, -2.2681, 0.9164]], "atoms_A": [["Al", 2.118, 7.29, 7.406]]}, "atoms_between_A": [["Al", 0.706, 2.436, 1.923], ["Al", 3.531, 14.74, 1.914], ["Al", 2.118, 8.583, 1.923], ["Al", 2.118, 0.17, 2.829], ["Al", 2.118, 12.467, 2.829], ["Al", 0.706, 6.325, 2.84], ["Al", 2.118, 16.366, 3.738], ["Al", 3.531, 10.2, 3.756], ["Al", 2.118, 4.067, 3.759], ["Al", 3.531, 14.085, 4.649], ["Al", 2.118, 7.94, 4.685], ["Al", 0.706, 1.8, 4.666], ["Al", 2.118, 11.805, 5.584], ["Al", 0.706, 5.684, 5.609], ["Al", 3.531, 17.989, 5.569], ["Al", 3.531, 9.542, 6.531], ["Al", 2.118, 3.424, 6.517], ["Al", 2.118, 15.704, 6.47], ["Al", 2.118, 7.293, 7.464], ["Al", 0.706, 1.144, 7.405], ["Al", 3.531, 13.422, 7.392], ["Al", 2.118, 11.147, 8.356], ["Al", 3.531, 17.328, 8.294], ["Al", 0.706, 5.067, 8.39], ["Al", 2.118, 15.055, 9.199], ["Al", 0.706, 8.893, 9.318], ["Al", 2.118, 2.774, 9.25], ["Al", 3.531, 12.768, 10.125], ["Al", 0.706, 0.481, 10.126], ["Al", 2.118, 6.732, 10.314], ["Al", 3.531, 16.697, 11.027], ["Al", 2.118, 10.441, 11.146], ["Al", 0.706, 4.388, 11.094], ["Al", 2.118, 14.426, 11.908], ["Al", 2.118, 2.072, 11.957], ["Al", 0.706, 8.395, 12.471], ["Al", 3.531, 12.135, 12.802], ["Al", 2.118, 18.322, 12.903], ["Al", 2.118, 5.944, 12.965], ["Al", 3.531, 16.026, 13.738], ["Al", 0.706, 3.617, 13.772], ["Al", 2.118, 10.504, 14.498], ["Al", 2.118, 13.679, 14.585], ["Al", 2.118, 1.502, 14.846], ["Al", 2.118, 7.797, 14.944], ["Al", 2.118, 17.613, 15.586], ["Al", 2.118, 5.026, 15.623], ["Al", 3.531, 15.226, 16.394], ["Al", 3.531, 12.222, 16.472], ["Al", 3.531, 9.465, 16.749], ["Al", 0.706, 3.136, 17.101], ["Al", 0.706, 6.736, 17.17], ["Al", 2.118, 0.686, 17.469], ["Al", 2.118, 16.76, 18.219], ["Al", 2.118, 13.843, 18.384], ["Al", 2.118, 11.049, 18.633], ["Al", 2.118, 8.275, 18.959], ["Al", 2.118, 5.26, 19.047], ["Al", 2.118, 2.529, 19.524], ["Al", 3.531, 18.265, 20.045], ["Al", 3.531, 15.43, 20.261], ["Al", 3.531, 12.635, 20.507], ["Al", 3.531, 9.842, 20.795], ["Al", 0.706, 6.975, 21.002], ["Al", 0.706, 4.206, 21.321], ["Al", 0.706, 1.443, 21.759], ["Al", 2.118, 17.048, 22.115], ["Al", 2.118, 14.243, 22.377], ["Al", 2.118, 11.442, 22.645], ["Al", 2.118, 8.619, 22.897], ["Al", 2.118, 5.833, 23.186], ["Al", 2.118, 3.059, 23.542], ["Al", 2.118, 0.231, 23.897], ["Al", 3.531, 15.865, 24.223], ["Al", 3.531, 13.052, 24.501], ["Al", 3.531, 10.242, 24.769], ["Al", 0.706, 7.449, 25.054], ["Al", 0.706, 4.664, 25.37], ["Al", 0.706, 1.858, 25.702], ["Al", 2.118, 17.502, 26.029], ["Al", 2.118, 14.679, 26.339], ["Al", 2.118, 11.868, 26.621], ["Al", 2.118, 9.068, 26.909], ["Al", 2.118, 6.274, 27.214], ["Al", 2.118, 3.474, 27.522], ["Al", 2.118, 0.661, 27.844], ["Al", 3.531, 16.308, 28.159], ["Al", 3.531, 13.493, 28.462], ["Al", 3.531, 10.689, 28.759], ["Al", 0.706, 7.89, 29.053], ["Al", 0.706, 5.088, 29.355], ["Al", 0.706, 2.282, 29.658], ["Al", 2.118, 17.935, 29.97]], "upper_crystal": {"fills_the_heights_above_A": 30.129, "vectors_A": [[2.8246, 0.0, 0.0], [-1.4123, 18.4685, 0.0], [0.0, -2.8081, 0.3055]], "atoms_A": [["Al", 3.531, 18.687, 23.867]]}}, "notes_on_the_results": {"doubts": ["Few or none of the search's random starts led straight to this form, so a lower one may well exist."]}, "run_times": ["r²SCAN relaxation between two leads, in our DFT code (140 atoms): 52 s on 32 vCPUs (AMD EPYC).", "r²SCAN transmission in our DFT code (190 atoms): 3,294 s on 32 vCPUs (Intel Xeon).", "PBEsol transmission in our DFT code (190 atoms): 2,113 s on 32 vCPUs (AMD EPYC 9755).", "LAK transmission in our DFT code (190 atoms): 4,018 s on 32 vCPUs (Intel Xeon)."]}